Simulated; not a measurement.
{"formula": "Ag2Be2F7", "space_group": "C2/m", "property": "relaxed structure and formation energy", "method": {"name": "r²SCAN", "program": "dft", "known_error": "On oxides and halides in our tests, it missed measured formation enthalpies by 0.07 eV per atom and volumes by 1% on average. Its competing phases and elements may have used any of our builds. Put on one zero, their energies agreed within 0.13 meV per atom in nine of ten, but about one magnetic run in fifty ended in another state."}, "notes": ["A learned potential took the relaxation's first steps, and DFT finished it. No distortion of lower symmetry was looked for, except any that an order of spins or orbitals brings, so the crystal may be unstable against one.", "The hull is built from a list of measured and predicted phases of these elements, in the same method. Most of those were relaxed by a learned potential and then loosely by DFT, which in a few left the potential's cell as it was.", "In our tests the cohesive energies of 22 transition metals missed by 0.4 eV per atom on average, and a compound carries its elements' errors in proportion.", "A label such as F1 counts that element's sites, in the structure's order.", "The formation energy is relative to fcc Ag, hcp Be and F₂ molecules.", "Our list of phases has no other structure of this formula, so none was compared.", "Its gap is called direct or indirect in the zone of the magnetic cell, which is twice as large as the crystal's primitive cell and folds its bands.", "r²SCAN can choose the wrong magnetic order, or give one to a crystal that really has none."], "caution": "Some of these results are doubtful; see the notes after them.", "values": {"formation_energy_eV_per_atom": -2.474, "energy_above_hull_meV_per_atom": 13, "cohesive_energy_eV_per_atom": 4.25, "band_gap_eV": 0.33, "gap_is_direct": false, "least_direct_gap_eV": 0.34, "density_g_per_cm3": 4.34, "volume_Å3_per_atom": 12.75, "magnetic_order": "antiferromagnetic", "kind_of_order_is_decided_in_this_method": true, "net_moment_μB_per_formula_unit": 0.0, "dimensions_of_bonding": 3, "is_polar": false, "nearest_neighbours_Å": {"Be–F": 1.54, "Ag–F": 2.21}, "neighbours": {"Ag": "6 F (2 at 2.21, 2 at 2.26 and 2 at 2.54 Å)", "Be": "4 F (2 at 1.54 and 2 at 1.56 Å) [BeF₄ tetrahedron]", "F1": "2 Be at 1.56 Å (180° apart)", "F2": "1 Be at 1.56 Å and 2 Ag at 2.26 Å", "F3": "1 Be at 1.54 Å and 2 Ag at 2.21 and 2.54 Å"}, "shortest_distances_of_other_pairs_Å": {"Be–Be": 3.13, "Ag–Be": 3.42, "Ag–Ag": 3.64}, "lowest_mixture_of_other_formulas": [{"formula": "BeF2", "space_group": "P3_121", "share_of_atoms": 0.545, "formation_energy_eV_per_atom": -3.503, "structure_is_from": "the Materials Project"}, {"formula": "Ag3F4", "space_group": "I-42d", "share_of_atoms": 0.318, "formation_energy_eV_per_atom": -1.241, "structure_is_by_analogy": true}, {"formula": "AgF2", "space_group": "Pbca", "share_of_atoms": 0.136, "formation_energy_eV_per_atom": -1.328, "structure_is_from": "the Materials Project"}], "energy_above_that_mixture_meV_per_atom": 13}, "structure": {"cell": {"a": 7.134, "b": 9.136, "c": 4.452, "beta": 104.9}, "sites": [["Ag", "4g", 0, 0.3008, 0], ["Be", "4i", 0.2007, 0, 0.4195], ["F", "2c", 0, 0, 0.5], ["F", "4i", 0.3636, 0, 0.731], ["F", "8j", 0.2206, 0.1399, 0.238]], "relaxed_in": "r²SCAN", "before_relaxation": {"source": "a calculated one from the Alexandria database", "space_group": "C2/m", "cell": {"a": 7.266, "b": 9.24, "c": 4.603, "beta": 105.52}, "sites": [["Ag", "4g", 0, 0.302, 0], ["Be", "4i", 0.1973, 0, 0.4191], ["F", "2c", 0, 0, 0.5], ["F", "4i", 0.3617, 0, 0.7258], ["F", "8j", 0.2168, 0.1393, 0.2405]]}}, "notes_on_the_results": {"notes": ["Through its 6 F, Ag shares edges with 3 Ag, and corners with 6 Be. Through its 4 F, Be shares corners with 6 Ag and 1 Be (Be–F–Be 180°).", "Without a U, the gap in r²SCAN of a compound with moments on an open d shell can be several times too narrow."]}, "run_times": {"relaxation_and_ground_state": ["The learned potential PET-MAD, first guess at the structure, which DFT may not use (11 atoms): 18 s on 4 vCPUs (Intel Xeon).", "r²SCAN single point, 8 runs (11 atoms): from 7 s (150 k-points, light settings) to 22 s (160 k-points, spin-polarised, light settings) on 4 vCPUs (Intel Xeon), summing to 2.3 min.", "r²SCAN single point, 15 runs (spin-polarised): from 5 s (22 atoms, 75 k-points, light settings) to 26 s (44 atoms, 40 k-points, light settings) on 16 vCPUs, summing to 3.2 min.", "r²SCAN relaxation (11 atoms, 150 k-points, spin-polarised, 6 steps): 8 s on 16 vCPUs (Intel Xeon).", "r²SCAN single point with band energies, 2 runs (22 atoms, 144 k-points, spin-polarised): 19 s (bands at 44 k-points) and 28 s (bands at 114 k-points) on 16 vCPUs (Intel Xeon).", "Together these used 76 vCPU-minutes."]}}